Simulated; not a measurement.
{"formula": "ScVCo2Sb2", "space_group": "Pmn2_1", "property": "Mössbauer parameters", "of": {"nucleus": "121Sb"}, "method": {"name": "r²SCAN", "program": "dft", "known_error": "In our tests its isomer shifts missed 16 measured ones by 0.5 mm/s on average, and its quadrupole couplings missed 83 measured ones of various elements, three of them Sb's, by 10% in the median."}, "notes": ["The parameters are for atoms at rest. Velocities are for the γ ray of 37.13 keV. The coupling is eQVzz, for the ground level's tabulated quadrupole moment Q of −543 mb (Stone, IAEA, INDC(NDS)-0833, 2021). A site's number counts its element's sites in the structure's order.", "The isomer shift is against InSb, from the density at the nucleus by a straight line that is fitted to the measured shifts of 16 sites. In our tests that line put InSb itself at +0.47 mm/s, and not at zero. How well it ranks similar crystals hasn't been tested.", "Spin–orbit coupling is left out, which can move the gradients at and beside Sb. In our tests it moved some heavy elements' by next to nothing, and Bi's in Bi₂Se₃ by over half.", "Where the asymmetry is near 1, the signs and Vzz's axis say little."], "caution": "The crystal's structure or ground state is in some doubt; see the notes after the results.", "values": {"sites": {"Sb1": {"isomer_shift_mm_per_s": 2.69, "quadrupole_coupling_mm_per_s": -1.81, "Vzz_1e21_V_per_m2": 4.14, "asymmetry": 0.91, "Vzz_axis": "at 44° to its shortest bond (to Co)"}, "Sb2": {"isomer_shift_mm_per_s": 2.87, "quadrupole_coupling_mm_per_s": 1.28, "Vzz_1e21_V_per_m2": -2.92, "asymmetry": 0.95, "Vzz_axis": "at 29° to its shortest bond (to Co)"}}, "mean_isomer_shift_mm_per_s": 2.78}, "structure": {"cell": {"a": 4.186, "b": 8.305, "c": 5.901}, "sites": [["Sc", "2a", 0, 0.1247, 0], ["V", "2a", 0, 0.6245, 0.0271], ["Co", "2a", 0, 0.3886, 0.2783], ["Co", "2a", 0, 0.8507, 0.2396], ["Sb", "2a", 0, 0.1278, 0.4988], ["Sb", "2a", 0, 0.6227, 0.5309]], "relaxed_in": "r²SCAN", "starting_structure": "a calculated one from the Open Quantum Materials Database"}, "ground_state": {"method": "r²SCAN", "program": "dft", "energy_above_hull_meV_per_atom": 0, "magnetic_order": "none"}, "notes_on_the_results": {"notes": ["By Löwdin's projections, Sb1's valence shell holds 1.54 s and 3.88 p electrons, of which the p orbital along the axis of Vzz holds 1.29 electrons, and the two across it 1.29 each on average; Sb2's valence shell holds 1.54 s and 3.82 p electrons, of which the p orbital along the axis of Vzz holds 1.27 electrons, and the two across it 1.27 each on average. These counts move charge from anions to cations, so they compare only between sites with like neighbours, and to about 0.03 electron. In our tests an imbalance of under 0.2 electron followed the gradient poorly. In a few test crystals an s electron was worth about −19 mm/s of shift, and a p electron +1.", "The remaining notes are on the crystal's structure and ground state.", "Without spin–orbit coupling, a narrow gap in r²SCAN of a compound of Sb, Te, Hg or Tl can be too wide as well as too narrow."]}, "run_times": {"this_property": ["r²SCAN single point with electric field gradients (12 atoms, 200 k-points): 72 s on 4 vCPUs (AMD EPYC).", "r²SCAN single point (12 atoms, 200 k-points): 47 s on 4 vCPUs (AMD EPYC).", "Together these used 7.9 vCPU-minutes."]}}